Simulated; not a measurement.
{"formula": "Li6CrF12", "space_group": "R-3", "property": "orbital make-up of the electronic states", "method": {"name": "r²SCAN, with Löwdin's projections of the states", "program": "our DFT code", "known_error": "In our tests on 61 crystals, our DFT code and VASP agreed within 0.05 eV on a centre and 1 point on a share nine times in ten, but another choice of orbitals often changes a share by 10 to 60% of itself, and typically moves a centre by 0.1 eV, or by 0.3 for an early metal's d and 0.7 for a metal's p."}, "notes": ["Our DFT code projects the states on free atoms' orbitals, made orthogonal by Löwdin's method, and our own script averages over energy, so counts and shares are approximate.", "A shell's centre is the mean energy of the middle 80% of its filled states, over all its element's atoms, and its marks are the means around their 10% and 90% points. Its count includes its share of the bonds, so a formally empty shell has one too.", "What a shell has below the lowest energy that is counted, as in the 2s bands of N, O and F, is left out, so its count can be short.", "Energies are from the valence-band top, and states are counted down to −12 eV. A shell may have gaps between its marks, so its centre is a mean and needn't be a level. Weight in a distant band can pull a mark far out, and the centre too.", "The shares of the highest filled and the lowest empty state are means over any states that are degenerate with them. Those within 0.3 eV can differ, since a flatter band nearby can outweigh that state.", "The rest of the states lies in shells that aren't named, such as most elements' outer s, or in no orbital, as between the atoms. Most metals' empty p shells aren't projected on, so their neighbours' counts and shares take in part of that weight."], "values": {"filled_shells": {"Cr 3d": {"electrons_per_atom": 3.6, "centre_eV": -5.47, "lower_mark_eV": -6.2, "upper_mark_eV": -2.0}, "F 2p": {"electrons_per_atom": 5.6, "centre_eV": -2.04, "lower_mark_eV": -5.1, "upper_mark_eV": -0.3}}, "shares_within_0.3_eV_of_the_valence_band_top_percent": {"F 2p": 98, "Cr 3d": 1, "the rest": 1}, "shares_within_0.3_eV_of_the_conduction_band_bottom_percent": {"Cr 3d": 57, "F 2p": 40, "the rest": 4}, "shares_of_the_highest_filled_state_percent": {"F 2p": 100}, "shares_of_the_lowest_empty_state_percent": {"Cr 3d": 58, "F 2p": 38, "the rest": 4}}, "structure": {"cell": {"a": 8.737, "c": 8.576}, "sites": [["Li", "18f", -0.0044, 0.221, 0.6098], ["Cr", "3a", 0, 0, 0], ["F", "18f", 0.0027, 0.1631, 0.8826], ["F", "18f", -0.0039, 0.2115, 0.382]], "relaxed_in": "r²SCAN", "starting_structure": "a calculated one from the Alexandria database"}, "ground_state": {"method": "r²SCAN", "program": "our DFT code", "energy_above_hull_meV_per_atom": 68, "magnetic_order": "none"}, "notes_on_the_results": {"notes": ["The remaining notes are on the crystal's structure and ground state.", "At its size, the gap in r²SCAN is typically 20 to 40% too narrow, by our tests, and can be under half the real one."]}, "run_times": {"this_property": ["Our DFT code, r²SCAN single point with density of states (19 atoms, 5×5×5 k-mesh, 10×10×10 k-mesh for the density of states): 17 s on 16 vCPUs (Intel Xeon)."]}}